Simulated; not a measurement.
{"formula": "La2O3", "space_group": "Ia-3", "property": "surface energy and band edges", "of": {"face": "(2 0 1)", "termination": "O (out of 3 O), with La at 0.89 Å, La at 1.04 Å, 2 O at 1.14 Å, 2 O (out of 3 O) at 1.41 Å and O at 1.63 Å beneath it as cut"}, "method": {"name": "r²SCAN on a slab", "program": "dft", "known_error": "In our r²SCAN tests on ten faces, ionisation energies were 0.8 eV too low on average and up to 1.7 (MgO and ZnO), and seven faces' affinities 0.4 eV off on average and up to 1.2; the surface energy is untested."}, "notes": ["The band edges are the crystal's own, and leave out the face's states in the gap.", "The cut isn't flat, but goes round some atoms.", "The cut breaks 15.2 La–O (2.42 to 2.50 Å) bonds per nm², for the two new faces together.", "The slab is bare and stoichiometric. A learned potential (PET-OMat) chose its cut and starting positions, from which r²SCAN relaxed it, with its middle held. A reconstruction may have been missed.", "The remaining notes are on the crystal's structure and ground state.", "The gap in r²SCAN is typically 20 to 30% too narrow, by our tests."], "caution": "Some of these results are doubtful; see the notes after them.", "values": {"surface_energy_J_per_m2": 1.18, "ionisation_energy_eV": 4.59, "electron_affinity_eV": 0.71, "gap_at_face_eV": 2.56, "filled_surface_states_above_valence_top_eV": 0.43, "empty_surface_states_below_conduction_bottom_eV": 0.9, "tensile_surface_stress_averaged_over_directions_N_per_m": -0.4, "outer_atoms_move_out_from_slab_middle_A": {"O": -0.19}}, "measured": ["Measured on La2O3 (P-3m1): electron affinity 1.9 eV."], "structure": {"cell": {"a": 11.38}, "sites": [["La", "8a", 0, 0, 0], ["La", "24d", 0.2789, 0, 0.25], ["O", "48e", 0.102, 0.1392, 0.6285]], "relaxed_in": "r²SCAN", "starting_structure": "a calculated one from the Materials Project", "slab": {"atoms": 280, "thickness_A": 17.8, "surface_cell": {"a": 11.38, "b": 25.45, "gamma": 90.0}}}, "ground_state": {"method": "r²SCAN", "program": "dft", "energy_above_hull_meV_per_atom": 0, "magnetic_order": "none"}, "notes_on_the_results": {"notes": ["Relaxing forms new La–O bonds of 2.46 Å in place of severed ones.", "It moves O atoms by up to 2.4 Å, so the values are of a face that has rearranged, and may no longer end as it was cut.", "A calculation of the band edges in HSE06 failed.", "Another cut of this face gives 1.21 J/m²."]}, "run_times": {"this_property": ["The learned potential PET-OMat, first guess at the structure, which DFT may not use (40 atoms): 7 s on 4 vCPUs (Intel Xeon).", "The learned potential PET-OMat, screening and relaxations of candidate slabs, 7 runs: from 10 s (at most 128 atoms) to 4.6 min (at most 128 atoms, 5 faces) on 16 vCPUs, summing to 14 min.", "r²SCAN relaxation in a fixed cell, 5 runs (cell with vacuum): from 5.4 min (80 atoms, 4 k-points, 4 steps) to 54 min (200 atoms, 2 k-points, 6 steps) on 16 vCPUs (AMD EPYC), summing to 1.7 h.", "r²SCAN relaxation in a fixed cell, 3 runs (2 k-points, cell with vacuum): from 64 min (200 atoms, 15 steps) to 66 min (280 atoms, 7 steps) on 32 vCPUs (AMD EPYC), summing to 3.3 h.", "r²SCAN single point, 10 runs: from 64 s (80 atoms, 4 k-points, cell with vacuum) to 25 min (200 atoms, 2 k-points, cell with vacuum) on 16 vCPUs (AMD EPYC), summing to 94 min.", "r²SCAN single point, 4 runs (40 atoms): from 22 s (3×3×3 k-mesh) to 54 s (24 k-points) on 4 vCPUs (AMD EPYC), summing to 2.5 min.", "r²SCAN single point, 4 runs (cell with vacuum): from 10 min (280 atoms, 2 k-points) to 2.2 h (240 atoms, 18 k-points) on 32 vCPUs (AMD EPYC), summing to 3.0 h.", "r²SCAN single point with band energies, 3 runs (cell with vacuum): from 14 min (240 atoms, 4 k-points, bands at 6 k-points) to 46 min (280 atoms, 2 k-points, bands at 9 k-points) on 32 vCPUs, summing to 98 min.", "r²SCAN single point with band energies, 2 runs (40 atoms, bands at 1 k-point): 22 s (2×2×2 k-mesh) and 28 s (3×3×3 k-mesh) on 4 vCPUs (AMD EPYC).", "r²SCAN single point with band energies (120 atoms, 9 k-points, bands at 14 k-points, cell with vacuum): 24 min on 16 vCPUs (AMD EPYC).", "HSE06 single point with band energies (40 atoms, 2×2×2 k-mesh, bands at 1 k-point): 2.0 min on 16 vCPUs (AMD EPYC).", "HSE06 single point, 2 runs (cell with vacuum): 50 min (80 atoms, 4 k-points) and 52 min (160 atoms, 1 k-point) on 32 vCPUs.", "HSE06 single point, out of memory, 2 runs (200 atoms, 2 k-points, cell with vacuum): 20 s to 1.7 min each on 16 vCPUs (AMD EPYC).", "Together these used 371 vCPU-hours.", "These runs were for 5 cuts of its faces together."]}}